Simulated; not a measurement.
{"film": "amorphous In–La oxide (In:La = 5:1)", "defect": "one added H", "series": "Added H atoms in amorphous In–La oxide (In:La = 5:1), from site to site", "method": "Plane-wave PAW DFT in our DFT code, at the one k-point (¼, ¼, ¼) and at the film's own fixed lattice. r²SCAN found the structures, with the middle of a smooth cutoff at 330 eV in the searches and then at 540 eV. HSE06, DD-PBE0 and HISS are single points at those structures, at 510 eV. DD-PBE0 has 1/ε∞ = 0.245 of exact exchange, by the film's calculated ε∞, and HISS is a double range-separated hybrid. An even number of electrons was relaxed without spin, and then tested for a lower magnetic state in r²SCAN, but in the hybrids only at saddles with a narrow gap. \"HSE06, relaxed\" is no single point, but has each structure converged again in HSE06. At each charge DFT relaxed starting structures about the site, and for a full shell that stayed there a learned potential proposed more. The lowest form at the site was taken, which needn't be the lowest in the cell. Where hops were searched, it then settled, step by step, into any lower minimum that it reaches with its electrons kept, either over less than 0.2 eV or, if that minimum is no hop away, by a way no higher than its lowest hop. Values are for the settled form unless they say otherwise. H was searched throughout one sphere, of radius 3.5 Å about an O, so its forms lie at different places. At +1 it's a hydroxyl. At −1 it was searched as H⁻ on metal, and separately as a hydroxyl beside two electrons that metals trap within 4.2 Å of the H, and a level takes the lower of those in each method unless it says otherwise. That second search mostly began by drawing two metals together as the O between them made way, or by making room for a lone pair on any Sn, Sb or Ge. It had no learned potential, hops or settling, so how fast its form arises is unknown, and charge 0 wasn't started from it. A hop moves an O or H by over 1.5 Å to another site, or changes what an H is bonded to. It keeps any trapped electrons at every minimum and saddle on its way, and in r²SCAN has a barrier back of at least 0.15 eV. Its barrier is r²SCAN's highest saddle over the start, with no zero-point energy or correction for images. Where it has several, those within 0.1 eV of that one were tested too, and some lower ones, as where its prefactor is large. Its rate adds the waiting time over any of them that lengthens the wait by a quarter or more in some method. An untested one may still be the slowest. A rate is along that one way, and counts no time in any minimum but the start. A hop's end may fall further. A single hop may be undone, so these aren't the activation energies of diffusion. Climbing-image nudged elastic bands (NEBs) ran towards the likeliest neighbouring minima. A saddle was sought at each hump, and any that converged was relaxed down both sides, until saddles, or NEBs with no hump, joined the two ends, or a few rounds had run. The lowest hops found are given, with each sort of end in turn. Rates are from harmonic transition-state theory with quantum modes and no thermal expansion, times Skodje and Truhlar's tunnelling factor for a parabolic barrier. A prefactor is one saddle's rate divided by exp(−barrier/kT), so it includes the zero-point energy, which the barrier leaves out. Every method's rate has r²SCAN's prefactor, in which any other mode within 15 cm⁻¹ of zero counts as 15. The modes are the whole cell's, at the lower cutoff. Structures and charges are r²SCAN's. A metal counts as bonded to O and to H within 2.65 and 2.45 Å for In and 3.2 and 2.9 Å for La. A bond to O is broken or made if it passes that by 0.15 Å on both sides. Coordinates are in Å from the O, the vacant site, the H or the middle of two H.", "film's_making": "The film is modelled by 6 cubic and periodic cells of 150 atoms, with no surface and no hydrogen of their own. They're fully oxidised (In at +3, La at +3), so no cation dopes them, and they have no carriers. A learned potential cooled each from a melt, at 30 K/ps from 1,900 to 700 K, at no pressure. Its cations began mixed at random, and cells so small can't show whether they would separate. r²SCAN relaxed the cells to zero pressure, though a cube keeps a shear stress, mostly of 1 to 2 GPa, and aged them: it put a vacancy (neutral, and +2) or a proton at each O, or a hydride beside each metal atom, relaxed, undid that and relaxed again, and kept forms that were over 0.04 eV lower with no O–O or metal–metal bond. A wider search can still find lower ones. A sputtered or ALD film isn't made so, and its structure may differ.", "known_errors": "A random sample of defects was repeated, across some tens of amorphous oxides of In or Sn with various other cations. At the same structures, 55 r²SCAN barriers differed in VASP by 0.04 eV (root mean square; 5% of their mean). Against the RPA at the same structures, 227 barriers differed by 14% of their mean in r²SCAN, 8% in HSE06, 7% in DD-PBE0 and 18% in HISS (root mean squares). On average r²SCAN's were 7% lower, and HISS's 7% higher. The following tests are of the same methods in amorphous In–Ga–Zn oxides, and not in this film. At 34 sites r²SCAN's search was repeated with twice the effort and another seed. Of their 50 lowest barriers, 37 stayed within 0.05 eV. The rest moved by a median of 24%, and three several-fold, mostly as the defect began in another form. At the full cutoff and with opposite finite differences, 12 hops' r²SCAN prefactors moved by 0.08 of a decade (root mean square; 20%), but the harmonic approximation itself wasn't tested. Converged again in cells eight times as large, in r²SCAN at the lower cutoff, 61 barriers moved by 0.10 eV (root mean square; 12% of their mean), and most where the defect rearranges the film widely. Nine more had saddles whose filled level lay over r²SCAN's conduction edge or within 0.3 eV of it, and at least four of those ionised. Even with their electrons kept at the defect, the nine fell by 25% on average (17% in HSE06 at those structures), and two by over 75%. ", "lab_check": "Nothing that this method gives for defects in this film has been checked against measurements. Against six measured amorphous oxides with Sn or Mg, HSE06's gaps were on average 31% too narrow, and HISS's and DD-PBE0's 12 and 15% off (root mean squares). What follows is of the same method in oxides of In, Ga and Zn alone. We found no measurement of single hops in a film, or of H⁻'s, so only H⁺'s long-range diffusion was tested. For H⁺ in crystalline In₂O₃, HSE06's diffusivity at 450 °C was 6 times the measured one, within our bar of 30 times, but its activation energy was 44% (0.21 eV) too high, which misses our bar of 25%. In amorphous InGaZnO₄, HSE06's diffusivity (a geometric mean of eight cells) was off from four measured ones by a factor of 12 (from the logarithms' root mean square), within the bar of 30, being about 12 times too low at 100 °C and 19 times too high at 400. Its activation energy was 54% (0.44 eV) over the slope through those four, which misses the bar of 25%, and the other methods' were 46 to 68% over. The search was widened after the first comparison, in which HSE06 had a factor of 14 and 61%. The four are from one study, by way of a later paper's figure, of films rich in H whose ratio we took to be 1:1:1, and don't lie on one line: deuterium's slope up to 200 °C is 0.89 eV, and H's from 300 °C is 1.29. In crystalline ZnO, where we set no bar as measured slopes disagree, HSE06's diffusivity at 300 °C was about 85 times two measured ones, which traps may lower. Models of films' anneals and transistors' drift that were built on like calculations have missed their tests against measurements.", "cell": {"atoms": "In50 La10 O90", "side_Å": 12.82, "film's_density_g/cm³": 6.82}, "site": "cell 4, site 93, an O that was chosen at random, apart from its cell's others", "charges": [{"charge": "+1", "start": {"hydrogen_is": "a hydroxyl", "hydrogen": [{"nearest_O_Å": 0.976, "next_O_Å": 2.05, "between_those_O_Å": 2.86, "nearest_O's_metals": "In at 2.14 Å (6 O), In at 2.29 Å (6 O), In at 2.43 Å (6 O)", "Bader_charge_e": 0.58}]}, "search": "18 relaxations at neighbouring places, 37 NEBs and 43 saddles", "hops": [{"hop": "the proton moves to another O", "saddles_on_the_way": 1, "H_moves_Å": [2.42], "film's_change": {"furthest_move": "O by 1.12 Å", "move_over_0.5_Å": "4 O", "bonds_broken": "4 In–O", "bonds_made": "4 In–O"}, "saddle": {"its_unstable_mode_moves_most": "H", "hydrogen": [{"nearest_O_Å": 0.966, "next_O_Å": 1.97, "between_those_O_Å": 2.61, "nearest_O's_metals": "In at 2.08 Å (6 O), In at 2.17 Å (6 O), In at 2.28 Å (6 O)", "Bader_charge_e": 0.58}], "atoms_within_3.5_Å_of_the_moving_H_xyz": "H 0.00 0.00 0.00; O 0.79 -0.54 0.14; O -0.43 1.54 1.15; In 1.81 0.94 1.35; In -1.41 2.00 -0.58; O -1.41 0.63 -2.14; O -0.38 -1.79 -1.95; In 0.26 -2.29 1.51; In -2.29 -1.21 -1.02; In 2.04 -1.42 -1.27; O 0.89 -0.52 2.80; O -1.84 -2.23 0.79; O -3.27 0.58 -0.26; O 1.93 0.37 -2.71", "imaginary_wavenumber_cm⁻¹": 177}, "end": {"hydrogen_is": "a hydroxyl", "hydrogen": [{"nearest_O_Å": 1.012, "next_O_Å": 1.53, "between_those_O_Å": 2.52, "nearest_O's_metals": "In at 2.13 Å (5 O), In at 2.14 Å (5 O), La at 3.07 Å (8 O)", "Bader_charge_e": 0.62}]}, "end_over_the_start_eV": {"r²SCAN": -0.17, "HSE06": -0.12, "DD-PBE0": -0.13, "HISS": -0.04, "HSE06, relaxed": -0.12}, "barrier_eV": {"r²SCAN": 0.3, "HSE06": 0.3, "DD-PBE0": 0.29, "HISS": 0.29, "HSE06, relaxed": 0.29}, "barrier's_range_across_methods": {"eV": 0.01, "percent_of_their_mean": 2}, "repeats": [{"method": "Exact exchange with RPA correlation in our DFT code, on r²SCAN's orbitals, with a screening cutoff of 200 eV and at the same k-point and structures. The program warns of so coarse a mesh, but in one InGaZnO₄ cell a 2×2×2 one moved a level and two barriers by under 0.01 eV (about 1% of a barrier).", "barrier_eV": 0.29}], "zero-point_change_eV": -0.04, "rates": {"100 °C": {"prefactor_THz": 60.0, "log10_of_the_rate_per_second": {"r²SCAN": 9.8, "HSE06": 9.8, "DD-PBE0": 9.8, "HISS": 9.9, "HSE06, relaxed": 9.9}, "range_in_decades": 0.1, "H's_rate_over_D's": 1.3}, "250 °C": {"prefactor_THz": 55.0, "log10_of_the_rate_per_second": {"r²SCAN": 10.9, "HSE06": 10.9, "DD-PBE0": 10.9, "HISS": 11.0, "HSE06, relaxed": 10.9}, "range_in_decades": 0.1, "H's_rate_over_D's": 1.2}, "400 °C": {"prefactor_THz": 54.0, "log10_of_the_rate_per_second": {"r²SCAN": 11.5, "HSE06": 11.5, "DD-PBE0": 11.5, "HISS": 11.6, "HSE06, relaxed": 11.6}, "range_in_decades": 0.1, "H's_rate_over_D's": 1.2}}}, {"hop": "the proton moves to another O", "saddles_on_the_way": 3, "at_the_highest": "H turns on its O", "H_moves_Å": [2.93], "film's_change": {"furthest_move": "In by 0.66 Å", "move_over_0.5_Å": "1 In and 2 O", "bonds_broken": "3 In–O", "bonds_made": "3 In–O"}, "saddle": {"its_unstable_mode_moves_most": "H", "hydrogen": [{"nearest_O_Å": 0.964, "next_O_Å": 1.95, "between_those_O_Å": 2.64, "nearest_O's_metals": "In at 2.10 Å (6 O), In at 2.13 Å (6 O)", "Bader_charge_e": 0.57}], "atoms_within_3.5_Å_of_the_moving_H_xyz": "H 0.00 0.00 0.00; O 0.84 0.46 0.15; O -0.39 -1.27 -1.42; In 2.14 -0.88 -0.82; O -1.42 1.12 -1.69; In -2.35 -0.76 -0.54; In -1.27 2.41 -0.09; In 0.32 -1.93 1.94; O -1.76 -1.75 1.24; In 1.66 1.53 1.78; O -0.49 2.31 1.80; In -0.05 0.14 -3.06; O 1.19 -0.23 2.95; O 2.05 0.89 -2.34; O 2.41 -2.03 1.02; O -3.23 1.05 0.22", "imaginary_wavenumber_cm⁻¹": 182}, "end": {"hydrogen_is": "a hydroxyl", "hydrogen": [{"nearest_O_Å": 0.998, "next_O_Å": 1.71, "between_those_O_Å": 2.7, "nearest_O's_metals": "In at 2.23 Å (5 O), In at 2.28 Å (6 O), La at 2.73 Å (8 O)", "Bader_charge_e": 0.59}]}, "end_over_the_start_eV": {"r²SCAN": -0.13, "HSE06": -0.08, "DD-PBE0": -0.09, "HISS": -0.01, "HSE06, relaxed": -0.09}, "barrier_eV": {"r²SCAN": 0.38, "HSE06": 0.37, "DD-PBE0": 0.36, "HISS": 0.35, "HSE06, relaxed": 0.36}, "barrier's_range_across_methods": {"eV": 0.02, "percent_of_their_mean": 6}, "zero-point_change_eV": -0.04, "rates": {"100 °C": {"prefactor_THz": 69.0, "log10_of_the_rate_per_second": {"r²SCAN": 8.8, "HSE06": 8.9, "DD-PBE0": 8.9, "HISS": 9.1, "HSE06, relaxed": 9.0}, "range_in_decades": 0.3, "H's_rate_over_D's": 1.3}, "250 °C": {"prefactor_THz": 63.0, "log10_of_the_rate_per_second": {"r²SCAN": 10.2, "HSE06": 10.3, "DD-PBE0": 10.3, "HISS": 10.4, "HSE06, relaxed": 10.4}, "range_in_decades": 0.2, "H's_rate_over_D's": 1.2}, "400 °C": {"prefactor_THz": 61.0, "log10_of_the_rate_per_second": {"r²SCAN": 11.0, "HSE06": 11.1, "DD-PBE0": 11.1, "HISS": 11.1, "HSE06, relaxed": 11.1}, "range_in_decades": 0.2, "H's_rate_over_D's": 1.2}}}, {"hop": "the proton moves to another O", "saddles_on_the_way": 1, "H_moves_Å": [0.87], "film's_change": {"furthest_move": "In by 0.61 Å", "move_over_0.5_Å": "1 In and 1 O", "bonds_broken": "1 In–O"}, "saddle": {"its_unstable_mode_moves_most": "H", "hydrogen": [{"nearest_O_Å": 1.185, "next_O_Å": 1.29, "between_those_O_Å": 2.44, "nearest_O's_metals": "In at 2.17 Å (6 O), In at 2.32 Å (6 O), In at 2.35 Å (6 O), La at 2.94 Å (9 O)", "Bader_charge_e": 0.59}], "atoms_within_3.5_Å_of_the_moving_H_xyz": "H 0.00 0.00 0.00; O -0.27 1.08 -0.40; O -0.09 -1.15 0.56; In -2.17 -0.03 0.43; O 1.21 -1.27 -1.95; In 0.57 1.01 -2.39; O 2.39 0.36 1.13; In 1.16 -1.02 2.22; In 1.55 2.20 0.50; O -2.26 -1.17 -1.32; In 2.90 -0.47 -0.73; In 0.99 -2.88 -0.36; O 2.38 1.50 -1.46; O -2.03 0.33 2.43", "imaginary_wavenumber_cm⁻¹": 894}, "end": {"hydrogen_is": "a hydroxyl", "hydrogen": [{"nearest_O_Å": 0.992, "next_O_Å": 1.83, "between_those_O_Å": 2.74, "nearest_O's_metals": "In at 2.27 Å (6 O), In at 2.37 Å (6 O), In at 2.41 Å (6 O), La at 2.87 Å (9 O)", "Bader_charge_e": 0.59}]}, "end_over_the_start_eV": {"r²SCAN": 0.24, "HSE06": 0.33, "DD-PBE0": 0.32, "HISS": 0.43, "HSE06, relaxed": 0.34}, "barrier_eV": {"r²SCAN": 0.4, "HSE06": 0.46, "DD-PBE0": 0.47, "HISS": 0.58, "HSE06, relaxed": 0.47}, "barrier's_range_across_methods": {"eV": 0.18, "percent_of_their_mean": 38}, "zero-point_change_eV": -0.13, "rates": {"100 °C": {"prefactor_THz": 320.0, "log10_of_the_rate_per_second": {"r²SCAN": 9.1, "HSE06": 8.3, "DD-PBE0": 8.2, "HISS": 6.7, "HSE06, relaxed": 8.2}, "range_in_decades": 2.4, "H's_rate_over_D's": 3.7}, "250 °C": {"prefactor_THz": 110.0, "log10_of_the_rate_per_second": {"r²SCAN": 10.2, "HSE06": 9.6, "DD-PBE0": 9.6, "HISS": 8.5, "HSE06, relaxed": 9.6}, "range_in_decades": 1.7, "H's_rate_over_D's": 2.7}, "400 °C": {"prefactor_THz": 65.0, "log10_of_the_rate_per_second": {"r²SCAN": 10.8, "HSE06": 10.4, "DD-PBE0": 10.3, "HISS": 9.5, "HSE06, relaxed": 10.3}, "range_in_decades": 1.4, "H's_rate_over_D's": 2.2}}}]}, {"charge": "−1", "start": {"hydrogen_is": "H on metal", "hydrogen": [{"nearest_O_Å": 2.407, "its_metals": "In at 1.84 Å (5 O), In at 2.13 Å (5 O), In at 2.34 Å (5 O)", "Bader_charge_e": -0.47}]}, "search": "22 relaxations at neighbouring places, 21 NEBs and 20 saddles", "ionising": "It can give electrons to the conduction band, as it becomes a hydroxyl. In r²SCAN the lowest such way found has its top 1.16 eV over the start. That is only an upper bound, and has no rate, since the band lies well over its true edge at this k-point.", "hops": [{"hop": "from H on metal to a hydroxyl", "saddles_on_the_way": 1, "H_moves_Å": [2.69], "film's_change": {"furthest_move": "In by 0.91 Å", "move_over_0.5_Å": "1 In and 2 O", "bonds_broken": "1 In–O", "bonds_made": "2 In–O"}, "saddle": {"its_unstable_mode_moves_most": "H", "hydrogen": [{"nearest_O_Å": 1.544, "its_metals": "In at 1.80 Å (3 O), In at 2.32 Å (5 O)", "Bader_charge_e": -0.08}], "atoms_within_3.5_Å_of_the_moving_H_xyz": "H 0.00 0.00 0.00; O -0.22 -1.11 1.05; In 0.18 0.86 -1.57; In 0.47 0.46 2.22; O 1.80 -1.34 -1.05; O -2.32 -0.59 -1.47; La -2.69 -0.94 0.84; In 0.98 -2.81 0.39; O 2.50 0.95 1.64; O -1.01 2.74 -1.22; In 3.23 -0.28 0.08; O -0.29 -0.32 -3.27; O -1.57 0.20 2.92; In -1.22 -2.18 -2.30; O 0.31 2.61 2.24; O -0.92 -3.32 -0.54", "imaginary_wavenumber_cm⁻¹": 693}, "end": {"hydrogen_is": "a hydroxyl", "hydrogen": [{"nearest_O_Å": 0.972, "next_O_Å": 1.89, "between_those_O_Å": 2.81, "nearest_O's_metals": "In at 2.11 Å (5 O), La at 2.61 Å (8 O)", "Bader_charge_e": 0.56}], "trapped_electrons": {"of_the_highest_filled_level": "In with 3 O has 26% (and gains 0.80 e)"}}, "end_over_the_start_eV": {"r²SCAN": -0.44, "HSE06": -0.53, "DD-PBE0": -0.51, "HISS": -0.34, "HSE06, relaxed": -0.56}, "barrier_eV": {"r²SCAN": 0.63, "HSE06": 0.55, "DD-PBE0": 0.56, "HISS": 0.58, "HSE06, relaxed": 0.54}, "barrier's_range_across_methods": {"eV": 0.09, "percent_of_their_mean": 16}, "repeats": [{"method": "Exact exchange with RPA correlation in our DFT code, on r²SCAN's orbitals, with a screening cutoff of 200 eV and at the same k-point and structures. The program warns of so coarse a mesh, but in one InGaZnO₄ cell a 2×2×2 one moved a level and two barriers by under 0.01 eV (about 1% of a barrier).", "barrier_eV": 0.66}], "zero-point_change_eV": -0.04, "rates": {"100 °C": {"prefactor_THz": 70.0, "log10_of_the_rate_per_second": {"r²SCAN": 5.4, "HSE06": 6.4, "DD-PBE0": 6.2, "HISS": 6.1, "HSE06, relaxed": 6.6}, "range_in_decades": 1.2, "H's_rate_over_D's": 2.0}, "250 °C": {"prefactor_THz": 49.0, "log10_of_the_rate_per_second": {"r²SCAN": 7.6, "HSE06": 8.4, "DD-PBE0": 8.3, "HISS": 8.1, "HSE06, relaxed": 8.5}, "range_in_decades": 0.9, "H's_rate_over_D's": 1.6}, "400 °C": {"prefactor_THz": 41.0, "log10_of_the_rate_per_second": {"r²SCAN": 8.9, "HSE06": 9.5, "DD-PBE0": 9.4, "HISS": 9.3, "HSE06, relaxed": 9.6}, "range_in_decades": 0.7, "H's_rate_over_D's": 1.5}}, "notes": ["At the end, in r²SCAN and HSE06, the highest filled level lies over the conduction edge or within 0.3 eV of it, so in a larger cell the band may take its electrons."]}, {"hop": "H moves among the metals", "saddles_on_the_way": 2, "at_the_highest": "a rearrangement on the way", "H_moves_Å": [1.98], "film's_change": {"furthest_move": "O by 1.73 Å", "move_over_0.5_Å": "6 O and 2 In", "bonds_broken": "7 In–O", "bonds_made": "5 In–O and 1 La–O"}, "saddle": {"its_unstable_mode_moves_most": "O", "hydrogen": [{"nearest_O_Å": 2.41, "its_metals": "In at 1.84 Å (5 O), In at 1.91 Å (4 O)", "Bader_charge_e": -0.44}], "moving_O's_metals": "In at 2.06 Å (6 O), In at 2.07 Å (4 O), In at 2.09 Å (5 O)", "atoms_within_3.5_Å_of_the_moving_O_xyz": "O 0.00 0.00 0.00; In 0.86 -0.66 -1.75; In 0.89 1.81 0.48; In -1.21 -1.36 1.01; H -0.67 2.25 -0.53; O 1.60 -2.00 -0.22; O -1.22 0.24 2.40; O 2.60 0.43 -1.23; In 2.36 -0.97 1.42; O -1.47 -0.96 -2.51; O 2.57 1.13 1.76; O -0.97 -3.23 -0.33; O -3.14 -1.47 0.10", "imaginary_wavenumber_cm⁻¹": 68}, "end": {"hydrogen_is": "H on metal", "hydrogen": [{"nearest_O_Å": 2.513, "its_metals": "In at 1.90 Å (4 O), In at 1.91 Å (5 O)", "Bader_charge_e": -0.46}]}, "end_over_the_start_eV": {"r²SCAN": 0.4, "HSE06": 0.35, "DD-PBE0": 0.36, "HISS": 0.25, "HSE06, relaxed": 0.32}, "barrier_eV": {"r²SCAN": 0.66, "HSE06": 0.64, "DD-PBE0": 0.64, "HISS": 0.58, "HSE06, relaxed": 0.61}, "barrier's_range_across_methods": {"eV": 0.08, "percent_of_their_mean": 12}, "zero-point_change_eV": -0.01, "rates": {"100 °C": {"prefactor_THz": 21.0, "log10_of_the_rate_per_second": {"r²SCAN": 4.4, "HSE06": 4.7, "DD-PBE0": 4.7, "HISS": 5.5, "HSE06, relaxed": 5.0}, "range_in_decades": 1.0, "H's_rate_over_D's": 1.1}, "250 °C": {"prefactor_THz": 21.0, "log10_of_the_rate_per_second": {"r²SCAN": 7.0, "HSE06": 7.2, "DD-PBE0": 7.1, "HISS": 7.7, "HSE06, relaxed": 7.4}, "range_in_decades": 0.7, "H's_rate_over_D's": 1.0}, "400 °C": {"prefactor_THz": 21.0, "log10_of_the_rate_per_second": {"r²SCAN": 8.4, "HSE06": 8.5, "DD-PBE0": 8.5, "HISS": 9.0, "HSE06, relaxed": 8.7}, "range_in_decades": 0.6, "H's_rate_over_D's": 1.0}}}]}], "note_on_the_runs": "A run of rough relaxations has up to four, with the time of all and the steps of the longest.", "run_times": ["rough r²SCAN relaxations of a search, in our DFT code, 11 runs (151 atoms): 223 to 1,062 s each on 4 vCPUs (AMD EPYC, Intel Xeon).", "rough r²SCAN bands, with their saddles and descents, in our DFT code, 58 runs (151 atoms): 162 to 4,910 s each on 4 vCPUs (AMD EPYC, Intel Xeon).", "r²SCAN saddle search and single point, in our DFT code, 6 runs (151 atoms): 208 to 509 s each on 8 vCPUs (AMD EPYC, Intel Xeon).", "single points in HSE06, DD-PBE0, HISS, with the search for lower states, in our DFT code, 10 runs (151 atoms): 562 to 1,446 s each on 16 vCPUs (AMD EPYC, Intel Xeon).", "HSE06 saddle search and single point, in our DFT code, 5 runs (151 atoms): 693 to 2,777 s each on 16 vCPUs (AMD EPYC, Intel Xeon).", "r²SCAN relaxation and single point, in our DFT code, 5 runs (151 atoms): 159 to 274 s each on 8 vCPUs (AMD EPYC).", "HSE06 relaxation and single point, in our DFT code, 5 runs (151 atoms): 405 to 1,094 s each on 16 vCPUs (AMD EPYC, Intel Xeon).", "the whole cell's rough r²SCAN force constants, by finite differences, in our DFT code, 7 runs (151 atoms): 2,745 to 7,841 s each on 16 vCPUs (AMD EPYC, Intel Xeon).", "single point with r²SCAN, then the RPA, in our DFT code, 4 runs (151 atoms): 85 to 90 s each on one H100."]}